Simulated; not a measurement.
{"material": "amorphous Al₆₅Hf₁₉La₁₆ oxide", "nominal_atomic_percent": {"Al": 25.05, "Hf": 7.32, "La": 6.17, "O": 61.46}, "how_its_cells_were_made": "The learned potential PET-MAD-S 1.6 cooled 6 melts of about 97 atoms (starting temperature 3200 to 4100 K) at 71 to 91 K/ps, with its pressure corrected to DFT's, to 45% of their starting temperature, and then to 300 K in a few ps. VASP, in r²SCAN+rVV10 without spin, then relaxed each glass's atoms and volume at 0 K. Springs kept the hot anions from pairing. So fast a quench leaves more disorder than a real glass has, and the composition may really crystallise or unmix.", "cell": "Number 6 of 6. One cell's values scatter about the glass's.", "atoms_in_the_cell": {"Al": 24, "Hf": 8, "La": 6, "O": 61}, "structure": {"method": "A learned potential's quench, last relaxed in r²SCAN+rVV10 by our DFT code.", "cubic_cell_side_angstrom": 10.61, "positions_angstrom": {"Al": [[6.83, 0.78, 5.97], [4.42, 1.52, 3.6], [1.68, 5.34, 1.21], [2.06, 1.14, 5.98], [6.6, 4.49, 9.5], [2.62, 4.04, 6.6], [6.62, 8.54, 5.31], [3.35, 3.83, 9.45], [3.37, 9.55, 2.41], [8.04, 1.92, 1.53], [3.39, 4.14, 3.41], [0.17, 3.22, 0.19], [8.55, 9.85, 3.51], [4.48, 5.93, 7.87], [9.57, 0.05, 6.63], [4.35, 1.45, 8.24], [1.58, 6.36, 7.18], [6.94, 6.01, 5.83], [9.1, 5.31, 7.83], [9.2, 9.49, 0.45], [10.57, 8.12, 8.42], [0.33, 2.79, 7.84], [6.5, 8.38, 2.17], [1.49, 8.61, 0.42]], "Hf": [[1.09, 8.75, 4.78], [8.45, 3.7, 4.58], [3.81, 7.11, 4.38], [0.44, 5.17, 4.15], [8.36, 1.78, 8.96], [5.57, 3.27, 6.1], [5.1, 0.29, 0.34], [6.09, 4.57, 2.49]], "La": [[0.56, 1.09, 3.05], [1.62, 0.65, 9.81], [8.71, 6.25, 0.87], [7.28, 8.97, 8.45], [4.38, 6.9, 0.43], [3.69, 9.0, 7.35]], "O": [[4.45, 8.2, 2.67], [7.56, 2.64, 5.97], [1.26, 8.05, 6.76], [1.68, 6.88, 4.11], [6.52, 6.61, 1.98], [9.3, 5.52, 3.4], [7.7, 3.19, 2.74], [0.29, 9.86, 0.79], [0.08, 4.87, 0.69], [2.85, 0.62, 7.5], [5.88, 9.05, 0.61], [5.73, 7.07, 4.91], [1.79, 9.71, 3.08], [8.32, 8.64, 1.73], [9.46, 3.6, 8.17], [1.88, 7.07, 1.09], [3.7, 4.05, 5.16], [5.01, 10.5, 8.98], [5.52, 1.53, 6.99], [1.21, 5.08, 6.03], [3.26, 8.94, 5.01], [1.47, 2.69, 6.55], [5.79, 1.6, 4.61], [1.25, 3.07, 9.32], [10.32, 1.16, 8.02], [7.53, 7.57, 6.48], [3.78, 1.99, 9.89], [3.88, 3.19, 7.64], [6.55, 1.45, 0.8], [8.88, 0.63, 2.4], [9.43, 8.05, 9.96], [6.8, 4.53, 0.64], [0.65, 0.11, 5.66], [4.84, 7.47, 8.72], [3.51, 6.65, 6.45], [6.9, 9.17, 3.7], [4.23, 5.6, 2.91], [9.96, 8.94, 3.96], [1.46, 8.69, 9.26], [3.05, 9.53, 0.61], [5.83, 5.15, 6.96], [4.89, 4.94, 9.37], [8.58, 5.2, 6.11], [9.54, 9.15, 7.5], [2.66, 5.21, 8.15], [10.56, 6.33, 8.09], [8.37, 0.0, 10.01], [9.15, 2.53, 0.22], [2.84, 1.49, 4.43], [6.79, 2.91, 8.85], [5.95, 9.73, 6.33], [7.89, 0.51, 7.48], [2.99, 4.71, 0.33], [4.33, 0.38, 2.3], [1.09, 2.03, 1.09], [8.44, 0.13, 5.15], [6.57, 4.69, 4.51], [1.77, 4.47, 2.81], [10.38, 3.2, 4.34], [4.58, 3.09, 2.72], [7.87, 5.68, 9.07]]}}, "density": {"method": "The volume that VASP's r²SCAN+rVV10 gave after the learned potential's quench.", "known_error": "It was 4% from the measured density (root mean square) in 45 oxide glasses and dense films.", "g_per_cm3": 5.4}, "thermal_conductivity": {"method": "Calculated by the harmonic theory of Allen and Feldman, in r²SCAN+rVV10 without spin, by our plane-wave PAW DFT code. That relaxed the cell's atoms again at its volume, to 0.003 eV/Å, and found its force constants by perturbation theory, at 500 eV and Γ. They were interpolated to 4×4×4 wavevectors, with the long-ranged forces of the Born charges. A mode's diffusivity sums its couplings to the others by the heat flux, and we gave that sum's delta function a Gaussian's standard deviation of 1.3 meV, which is four spacings of the lower half of the modes. The modes have Bose–Einstein statistics, and the structure is frozen at every temperature. Anharmonicity, the long free paths of sound waves, any electrons' heat and a film's interfaces are left out.", "known_error": "It usually reads low, and it failed its check on films. For about 55 bulk oxide glasses at room temperature, it gave a median 0.8 of the measured value, and 0.65 to 1.1 for eight in ten. About a quarter of those were measured as diffusivities, which we multiplied by our own heat capacities. For 19 oxide and nitride films the median was 0.8 too, but that range was 0.5 to 1.6, and it predicted the changes between one laboratory's films no better than assuming none. In–Zn and In–Ga–Zn oxides read 0.45 to 0.75, and no oxide of Hf or Zr could be checked. Other temperatures are nearly unchecked, and the cold values can be much lower still, as Si₃N₄'s was at 100 K.", "at_300_k_w_per_m_k": 0.92, "along_x_y_and_z_at_300_k_w_per_m_k": [0.933, 0.934, 0.894], "by_temperature_w_per_m_k": {"100 K": 0.387, "150 K": 0.582, "200 K": 0.732, "250 K": 0.841, "300 K": 0.92, "400 K": 1.02, "500 K": 1.08, "600 K": 1.11}}, "dielectric_response": {"method": "Perturbation theory in r²SCAN+rVV10 by our DFT code, on a shifted 2×2×2 mesh, with the ions' part from the harmonic modes at Γ. One soft mode can dominate that part in a cell.", "known_error": "These weren't themselves checked against measurements. In 356 oxide cells both constants were a median 2% above those of a method in VASP, whose static constant erred by about 25% against measured oxides. That one was 1.6 to 1.8 times too high for five of nine films with much La or Zr, and only 0.4 to 0.6 of the four highest measured constants, those of Nb₂O₅, SrTa₂O₆, LaLuO₃ and a bismuth borate.", "electronic_dielectric_constant": 3.44, "static_dielectric_constant": 14.6, "mean_born_charges_e": {"Al": 2.84, "Hf": 4.57, "La": 4.03, "O": -2.11}}, "run_times": ["r²SCAN+rVV10 relaxation, perturbation theory with a field and Allen–Feldman sums in our DFT code (99 atoms): 517 s on 16 vCPUs (AMD EPYC)."]}